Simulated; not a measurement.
{"material": "amorphous Ge₃₀Sb₁₅Se₃₇Te₁₈", "family": "infrared chalcogenide glasses", "design": {"base": "Se", "second": "Ge", "second_percent": 30, "third": "Sb", "third_percent": 15, "fourth": "Te", "fourth_percent": 18}, "nominal_atomic_percent": {"Ge": 30.0, "Sb": 15.0, "Se": 37.0, "Te": 18.0}, "method": "One cell of this glass, which learned potentials quenched from the melt and DFT then relaxed. One cell's values scatter about the glass's. The melts were cooled under a load, which was chosen to bring six trial glasses near their measured densities. So fast a quench leaves more disorder than a real glass has, and the composition may really crystallise or unmix. VASP then calculated the cells in r²SCAN+rVV10 at one k-point, without spin. A cell counts as relaxed if no force is over 0.15 eV/Å. A learned potential proposes how the ions follow a strain or a field, and directions in which it slides are pinned. That can leave one cell's modulus a fifth too high. The moduli are Voigt's averages, an upper bound. Neighbours are counted within 0.4 Å of the sum of their covalent radii but not across four-membered rings, and their means are over the atoms. The mean bond length averages each kind of bond's median. The formation energy is from the elements' crystals and molecules, whose runs had their own cutoff and k-meshes, with no correction. The electrons' responses are plain r²SCAN's. The spectrum is of independent electrons on a finer mesh, with the empty bands raised by HSE06's shift. Tauc's line is fitted where α is 100,000 to 400,000 per cm. The index is at 1550 nm, from that spectrum alone. The index leaves out the defects' absorption, below the Tauc gap or under 0.25 eV in r²SCAN. A nearly gapless cell's index can be a fifth from the others'.", "check_against_measurements": {"summary": "Against measurements on chalcogenide films and glasses, this method's mean error, and its root-mean-square error in a change, were: density 3% low and 4% (32 cases, and 1 with no value); Young's modulus 14% low and 20% (32 cases); index 7% high and 11% (18 cases); dielectric constant κ 4% high and 24% (8 cases, and 2 with no value); Tauc gap 22% low and 29% (27 cases). Over amorphous materials of all sorts, they were 1% high and 2% for 50 bond lengths, and 1% high and 13% for 53 coordination numbers. Between like materials the Tauc gap did no better than predicting no change. There were too few cases to judge dielectric constant κ. No formation energy or thermal conductivity was compared.", "properties": {"density": {"bar": "met", "least_change_taken_as_resolved": "10%"}, "Young's modulus": {"bar": "missed, with an error in a change of 20%, against a bar of 13% and 44% for predicting no change", "least_change_taken_as_resolved": "22%"}, "refractive index": {"bar": "missed, with an error in a change of 11%, against a bar of 3.5% and 22% for predicting no change", "least_change_taken_as_resolved": "13%"}, "mean bond length": {"bar": "missed, with an error in a change of 2.7% among films, against a bar of 2% and 22% for predicting no change", "least_change_taken_as_resolved": "4%"}, "mean coordination number": {"bar": "missed, with an error in a change of 13% (15% among films), against a bar of 10% and 69% for predicting no change", "least_change_taken_as_resolved": "17%"}}, "failed": {"Tauc gap, between like materials": "an error in a change of 29%, against a bar of 9% and 24% for predicting no change"}}, "atoms_in_the_cell": {"Ge": 31, "Sb": 16, "Se": 38, "Te": 18}, "density_g_per_cm3": 4.955, "youngs_modulus_gpa": 19.08, "mean_coordination": 2.777, "mean_bond_length_angstrom": 2.562, "formation_energy_ev_per_atom": -0.089, "static_dielectric_constant": 19.021, "refractive_index": 3.372, "tauc_gap_ev": 1.069, "bulk_modulus_gpa": 16.204, "shear_modulus_gpa": 7.317, "electronic_dielectric_constant": 10.36, "hse06_gap_between_levels_at_gamma_ev": 1.313, "failures": [], "structure_from_the_learned_potential": {"cubic_cell_side_angstrom": 14.552, "positions_angstrom": {"Ge": [[2.149, 3.558, 11.933], [3.153, 6.52, 5.327], [0.131, 14.507, 3.93], [1.744, 8.59, 7.437], [11.339, 0.075, 12.697], [13.449, 4.079, 2.463], [13.263, 11.723, 1.769], [7.621, 6.925, 1.319], [0.086, 3.365, 5.918], [11.738, 10.345, 4.145], [10.452, 1.233, 10.688], [4.167, 13.33, 1.93], [3.657, 7.422, 1.216], [12.024, 12.502, 11.82], [10.739, 2.731, 0.196], [11.645, 7.592, 10.79], [6.718, 6.484, 5.404], [9.849, 14.067, 3.964], [12.509, 10.31, 12.868], [8.228, 11.799, 7.424], [5.515, 5.859, 1.952], [10.076, 7.647, 7.591], [11.347, 0.364, 7.301], [2.287, 1.229, 3.998], [5.332, 5.732, 13.157], [3.375, 14.105, 12.225], [4.421, 2.724, 11.249], [14.363, 4.447, 9.736], [8.332, 9.37, 10.325], [9.907, 12.193, 10.571], [14.174, 12.46, 5.186]], "Sb": [[9.061, 3.125, 3.777], [5.005, 9.673, 6.946], [6.351, 10.422, 0.468], [14.118, 10.058, 7.783], [1.059, 0.98, 8.892], [13.446, 7.224, 5.596], [0.698, 11.005, 10.228], [8.857, 3.817, 8.562], [2.899, 2.848, 7.649], [8.265, 1.64, 14.549], [0.308, 6.37, 14.067], [2.358, 12.261, 0.222], [10.547, 5.226, 13.889], [5.177, 1.649, 8.93], [8.153, 9.223, 2.525], [5.832, 13.881, 5.303]], "Se": [[3.416, 7.161, 13.395], [9.225, 5.253, 1.814], [13.478, 12.961, 10.041], [13.272, 1.336, 5.231], [14.038, 9.054, 11.516], [10.954, 11.259, 2.049], [1.105, 12.042, 6.937], [3.105, 0.65, 6.177], [9.39, 1.13, 5.887], [13.899, 14.021, 1.718], [12.653, 1.694, 13.756], [3.426, 9.194, 9.029], [1.971, 5.439, 10.546], [12.765, 4.776, 4.821], [14.145, 10.383, 0.048], [4.11, 9.754, 1.651], [6.438, 12.925, 1.309], [11.407, 2.47, 2.505], [9.459, 14.157, 9.173], [1.428, 6.217, 7.156], [7.521, 9.417, 7.824], [6.282, 8.521, 4.213], [1.673, 3.493, 3.991], [5.112, 6.861, 7.11], [4.006, 11.883, 12.795], [14.27, 10.517, 3.662], [5.596, 4.81, 11.041], [12.461, 6.741, 7.93], [7.915, 1.064, 2.663], [6.334, 3.781, 7.927], [1.502, 14.459, 13.6], [5.177, 1.017, 12.787], [0.333, 2.201, 11.087], [3.909, 1.156, 2.273], [2.569, 8.982, 5.238], [11.079, 8.134, 4.494], [2.954, 13.967, 9.876], [7.748, 11.629, 11.257]], "Te": [[11.653, 12.3, 5.984], [12.83, 5.314, 11.878], [9.344, 13.698, 14.02], [9.103, 5.637, 5.975], [5.763, 4.439, 4.09], [3.811, 12.244, 4.262], [1.313, 7.155, 2.22], [8.641, 2.879, 11.443], [8.028, 12.075, 4.632], [9.106, 6.37, 9.86], [5.645, 12.67, 7.823], [12.013, 2.414, 8.956], [5.301, 3.867, 0.364], [1.306, 3.75, 14.406], [10.713, 10.191, 9.154], [10.489, 8.764, 13.119], [12.488, 6.333, 1.155], [7.375, 7.331, 13.32]]}}, "structure_relaxed_by_dft": {"cubic_cell_side_angstrom": 14.71, "positions_angstrom": {"Ge": [[2.18, 3.618, 12.129], [2.984, 6.583, 5.566], [0.225, 14.526, 4.024], [1.69, 8.71, 7.644], [11.275, 0.072, 12.81], [13.836, 4.201, 2.513], [13.359, 12.038, 1.542], [7.725, 6.965, 1.432], [0.1, 3.36, 6.026], [11.458, 10.434, 3.794], [10.594, 1.189, 10.694], [4.219, 13.447, 2.005], [3.744, 7.59, 1.135], [12.031, 12.632, 12.022], [11.062, 2.752, 0.317], [11.59, 7.629, 10.869], [6.609, 6.597, 5.469], [10.26, 13.864, 4.134], [12.59, 10.44, 13.027], [8.275, 11.831, 7.608], [5.522, 6.021, 2.001], [10.057, 7.653, 7.559], [11.811, 0.244, 7.498], [2.345, 1.133, 4.149], [5.402, 5.798, 13.318], [3.482, 14.285, 12.375], [4.429, 2.79, 11.414], [14.536, 4.507, 9.922], [8.268, 9.474, 10.39], [10.021, 12.287, 10.599], [14.195, 12.455, 5.142]], "Sb": [[9.778, 2.886, 4.064], [4.951, 9.806, 7.023], [6.578, 10.593, 0.556], [14.285, 10.279, 8.083], [1.134, 0.969, 9.047], [13.492, 7.35, 5.788], [0.678, 11.246, 10.537], [9.009, 3.853, 8.726], [2.971, 2.797, 7.738], [8.476, 1.994, 0.261], [0.307, 6.434, 14.157], [2.409, 12.438, 0.253], [10.743, 5.288, 14.267], [5.292, 1.737, 9.086], [8.243, 9.28, 2.706], [5.974, 13.97, 5.328]], "Se": [[3.485, 7.237, 13.481], [9.294, 5.199, 1.859], [13.56, 13.144, 10.279], [13.55, 1.261, 5.348], [14.001, 9.221, 11.492], [11.128, 12.16, 1.171], [1.004, 12.102, 6.902], [3.211, 0.57, 6.317], [9.787, 0.933, 5.955], [14.437, 14.207, 1.713], [12.74, 1.639, 13.778], [3.432, 9.422, 9.155], [2.014, 5.494, 10.746], [13.061, 4.842, 4.842], [14.377, 10.666, 14.58], [4.215, 9.95, 1.507], [6.513, 13.12, 1.406], [11.962, 2.342, 2.537], [9.737, 14.223, 9.128], [1.345, 6.342, 7.508], [7.464, 9.456, 7.872], [6.2, 8.607, 4.202], [1.729, 3.406, 4.118], [5.036, 7.026, 7.22], [4.118, 12.084, 13.009], [14.124, 10.679, 3.482], [5.697, 4.821, 11.217], [12.32, 6.549, 7.942], [8.337, 1.165, 2.781], [6.511, 3.707, 7.892], [1.606, 14.641, 13.751], [5.291, 1.052, 12.876], [0.373, 2.233, 11.213], [3.972, 1.108, 2.413], [2.403, 9.057, 5.394], [11.314, 8.13, 4.593], [3.0, 14.084, 10.04], [7.774, 11.841, 11.148]], "Te": [[11.743, 12.224, 6.044], [12.91, 5.379, 11.983], [8.954, 14.22, 13.795], [8.975, 5.732, 5.93], [5.597, 4.606, 4.143], [3.909, 12.321, 4.335], [1.411, 7.33, 2.145], [8.548, 2.667, 11.307], [8.171, 12.106, 4.762], [9.06, 6.444, 9.923], [5.723, 12.84, 7.874], [12.147, 2.526, 9.075], [5.272, 4.001, 0.415], [1.187, 3.765, 14.566], [10.683, 10.2, 9.229], [10.571, 8.869, 13.259], [12.715, 6.451, 1.209], [7.416, 7.441, 13.587]]}}, "run_times": ["melt and quench on a learned NEP in LAMMPS, and an anneal on PET-MAD-S 1.6, 6 runs (97 to 103 atoms): 1,098 to 1,188 s each on 4 vCPUs (AMD EPYC).", "r²SCAN+rVV10 relaxation in VASP, 6 runs (97 to 103 atoms): 519 to 1,189 s each on 16 vCPUs (AMD EPYC).", "r²SCAN response to a field in VASP, 4 runs (97 to 103 atoms): 1,110 to 5,992 s each on 16 vCPUs (AMD EPYC).", "r²SCAN+rVV10 force constants in VASP, 4 runs (97 to 103 atoms): 527 to 1,047 s each on 16 vCPUs (AMD EPYC, Intel Xeon).", "r²SCAN+rVV10 elastic constants in VASP, 5 runs (97 to 103 atoms): 610 to 1,090 s each on 16 vCPUs (AMD EPYC, Intel Xeon).", "HSE06 levels in VASP, 4 runs (97 to 103 atoms): 160 to 300 s each on 16 vCPUs (AMD EPYC, Intel Xeon).", "r²SCAN optical spectrum in VASP, 4 runs (97 to 103 atoms): 339 to 609 s each on 16 vCPUs (AMD EPYC).", "r²SCAN+rVV10 elastic constants in VASP, with no result: 1,395 s on 16 vCPUs (AMD EPYC)."]}